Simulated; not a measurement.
{"formula": "Cs2TlMgCl5", "space_group": "Immm", "property": "electric field gradients and quadrupole couplings", "method": {"name": "r²SCAN+rVV10", "program": "dft", "known_error": "In our tests on 74 crystals, 83 quadrupole couplings of various elements lay typically 10% from the measured ones, and within 25% four times in five, though small ones can be far off."}, "notes": ["The gradients are for atoms at rest. Vzz is the tensor's principal value of largest size. A coupling is the size of eQVzz/h, for the isotope's tabulated quadrupole moment Q (Stone, IAEA, INDC(NDS)-0833, 2021). A site's number counts its element's sites in the structure's order.", "Spin–orbit coupling is left out, which can move the gradients at and beside Tl. In our tests it moved some heavy elements' by next to nothing, and Bi's in Bi₂Se₃ by over half.", "We haven't compared a gradient at Tl with measurement, so the known error doesn't cover it.", "The remaining notes are on the crystal's structure and ground state.", "Without spin–orbit coupling, the gap in r²SCAN+rVV10 of a halide of Tl or Pb is typically about 10% too narrow.", "With spin–orbit coupling a gap in r²SCAN+rVV10 is usually too narrow, so it needn't be nearer the real one than the gap without."], "values": {"sites": {"Cs": {"Vzz_1e21_V_per_m2": -8.79, "asymmetry": 0.1, "isotope": "133Cs", "quadrupole_coupling_size_MHz": 0.729, "highest_NQR_line_MHz": 0.156}, "Tl": {"Vzz_1e21_V_per_m2": 4.64, "asymmetry": 0.6}, "Mg": {"Vzz_1e21_V_per_m2": 0.041, "asymmetry": 0.45, "isotope": "25Mg", "quadrupole_coupling_size_MHz": 0.195, "highest_NQR_line_MHz": 0.057}, "Cl1": {"Vzz_1e21_V_per_m2": 7.14, "asymmetry": 0.15, "Vzz_axis": "along a (towards a neighbouring Mg)", "isotope": "35Cl", "quadrupole_coupling_size_MHz": 14.1, "highest_NQR_line_MHz": 7.08}, "Cl2": {"Vzz_1e21_V_per_m2": 3.0, "asymmetry": 0.36, "Vzz_axis": "towards a neighbouring Mg", "isotope": "35Cl", "quadrupole_coupling_size_MHz": 5.94, "highest_NQR_line_MHz": 3.03}}}, "structure": {"cell": {"a": 4.892, "b": 7.265, "c": 16.022}, "sites": [["Cs", "4i", 0, 0, 0.2896], ["Tl", "2b", 0, 0.5, 0.5], ["Mg", "2d", 0.5, 0, 0.5], ["Cl", "2c", 0.5, 0.5, 0], ["Cl", "8l", 0, 0.2512, 0.11]], "relaxed_in": "r²SCAN+rVV10", "starting_structure": "a calculated one from the Alexandria database"}, "ground_state": {"method": "r²SCAN+rVV10", "program": "dft", "energy_above_hull_meV_per_atom": 67, "magnetic_order": "none"}, "notes_on_the_results": {"notes": ["By Löwdin's projections, Cl1's p orbital along the axis of Vzz holds 1.87 electrons, and the two across it 1.89 each on average; Cl2's p orbital along the axis of Vzz holds 1.85 electrons, and the two across it 1.86 each on average. These counts move charge from anions to cations, so they compare only between sites with like neighbours, and to about 0.03 electron. In our tests an imbalance of under 0.2 electron followed the gradient poorly."]}, "run_times": {"this_property": ["r²SCAN+rVV10 single point with electric field gradients (9 atoms, 135 k-points): 7 s on 4 vCPUs (AMD EPYC).", "r²SCAN+rVV10 single point (9 atoms, 135 k-points): 9 s on 4 vCPUs (AMD EPYC).", "Together these used 64 vCPU-seconds."]}}